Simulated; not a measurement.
{"formula": "TlBa2LaSe4", "space_group": "P2/m", "property": "band gap", "method": {"name": "HSE06, without phonons or spin–orbit coupling, but for the values that name the coupling", "program": "dft", "known_error": "In our tests on 150 semiconductors to which it gave 1 to 4 eV, HSE06 missed the measured gap by 0.3 eV on average, and was up to about 1 eV too narrow in ionic ones."}, "notes": ["HSE06's band edges were sought on its k-mesh, at points where the ground state's bands lie at or near their edges, and where its own levels pointed to a narrower gap. So a place that symmetry doesn't fix is usually taken from those bands, and is only rough.", "The change that spin–orbit coupling makes to the gap is from HSE06 made self-consistent with it.", "Coordinates of k are in the reciprocal axes of the conventional cell."], "values": {"band_gap_eV": 1.16, "gap_type": "indirect", "valence_top_at": "zone-boundary point k = (0, 0, 0.5)", "conduction_bottom_at": "Γ", "least_direct_gap_eV": 1.8, "least_direct_gap_at": "near k = (0.14, 0, −0.41)", "band_gap_with_spin_orbit_eV": 1.13, "least_direct_gap_with_spin_orbit_eV": 1.78}, "structure": {"cell": {"a": 7.742, "b": 4.558, "c": 8.007, "beta": 108.89}, "sites": [["Tl", "1a", 0, 0, 0], ["Ba", "1e", 0.5, 0.5, 0], ["Ba", "1g", 0.5, 0, 0.5], ["La", "1f", 0, 0.5, 0.5], ["Se", "2m", 0.2314, 0, 0.7302], ["Se", "2n", 0.2399, 0.5, 0.2691]], "relaxed_in": "r²SCAN+rVV10", "starting_structure": "a calculated one from the Alexandria database"}, "ground_state": {"method": "r²SCAN+rVV10", "program": "dft", "energy_above_hull_meV_per_atom": 56, "band_gap_eV": 0.85, "band_gap_with_spin_orbit_eV": 0.83, "magnetic_order": "none"}, "run_times": {"this_property": ["HSE06 single point with band energies, 2 runs (8 atoms): 7 s (18 k-points, bands at 2 k-points) and 15 s (54 k-points, bands at 6 k-points) on 16 vCPUs (AMD EPYC).", "HSE06+SOC single point with band energies (8 atoms, 18 k-points, bands at 2 k-points): 96 s on 16 vCPUs (Intel Xeon).", "Together these used 31 vCPU-minutes."]}}